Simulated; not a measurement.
{"formula": "Nb4O5", "space_group": "P4_2/nmc", "property": "altermagnetism and spin splitting", "method": {"name": "r²SCAN", "program": "dft", "known_error": "Its classing of a given order agreed with a second analysis for all 137 antiferromagnets in our tests, so it is as sure as the calculated order and structure."}, "notes": ["These values belong to the calculated collinear order, which may well not be the real one, and another order would have others.", "In the calculated order, spins are parallel out to 2.72 Å, and opposed in all of the Nb–Nb pairs at 3.08 Å and in half at 3.41 Å. The real crystal's pattern can be another.", "The remaining notes are on the crystal's structure and ground state.", "r²SCAN can choose the wrong magnetic order, or give one to a crystal that really has none."], "caution": "The crystal's structure or ground state is in some doubt; see the notes after the results.", "values": {"is_altermagnet": false, "largest_spin_moment_within_a_sphere_μB": 0.17, "best_other_order_less_best_altermagnet_meV_per_magnetic_atom": -4.3}, "structure": {"origin_choice": 2, "cell": {"a": 6.657, "c": 4.818}, "sites": [["Nb", "8g", 0.25, 0.046, 0.0456], ["O", "2a", 0.75, 0.25, 0.75], ["O", "8f", 0.5365, 0.4635, 0.25]], "relaxed_in": "r²SCAN", "starting_structure": "a measured one from the Crystallography Open Database"}, "ground_state": {"method": "r²SCAN", "program": "dft", "energy_above_hull_meV_per_atom": 14, "magnetic_order": "antiferromagnetic"}, "notes_on_the_results": {"notes": ["It isn't an altermagnet, since a translation takes one spin's atoms to the other's, which makes the two spins' bands the same at every k-point. Of the orders that were searched, the best altermagnet lies 4.3 meV per Nb higher. That compares the best order of each sort on the structure and k-points of the search's rougher runs, and so leaves out what each gains by relaxing.", "The remaining notes are on the crystal's structure and ground state.", "In r²SCAN, a gap as narrow as this crystal's is often half the real one, or less."]}}